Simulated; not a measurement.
{"material": "Ni(001) on V-ended SrVO₃(001) (cubic perovskite structure)", "family": "metal films on ceramics with which they would react", "design": {"metal": "Ni(001)", "substrate": "SrVO3(001):V"}, "interface": "Ni(001) on V-ended SrVO₃(001) (cubic perovskite structure)", "metal_structure": "fcc", "model": "A clean film on a clean face, at 0 K. It is strained to a common cell with at least six of its atoms to a layer, and never to a smaller one or a multiple of that, even where the two lattices match, so it usually meets the face at many different sites. The work of adhesion is the work to part them, or twice the metal's surface energy if that is less. The contact angle follows from it by the Young–Dupré equation.", "method": "r²SCAN+rVV10 with PAW at 450 eV, in the DFT code. The learned potential PET-MAD searched for the face's reconstruction and the film's placing, and DFT relaxed the lowest that it found, with the ceramic's lower half held and the film's outer layers rigid. There is no dipole correction. Each material's crystal and surface energy, and an insulator's band edges, were calculated once beforehand, and aren't among this design's timed runs.", "check_against_measurements": {"summary": "This method failed its check. On 45 pairs that would react, changes in the work of adhesion were 1.3 J/m² from those of liquid drops, mostly read at second hand, where 0.45 was allowed and predicting none gives 0.94. Under half of the large changes had the right sign. The drops' works were divided by 0.78, for temperature. A real drop lies on the products of its reaction, while this film lies on the unreacted crystal. The angle was not scored, and the height and any barrier are unchecked.", "properties": {}}, "known_limit": "The work to part is the strained film's, while the metal's surface energy is the unstrained one. The contact angle, the cap on the work of adhesion and any interface energy therefore mix the two, and may be biased where the strain changes the film's area by over 5%, as it does in this cell. The size of that bias wasn't calculated. There is no Hubbard U, and no spin unless the metal is a magnet, so the oxide's metal ions at the cut face may be poorly described.", "warnings": ["This face's ending names its highest atoms, or an ionic crystal's highest cation, which needn't make up its whole outer plane.", "The pair was screened for reactions by a potential with no spin, which can miss this metal's."], "caution": "Some of these results are doubtful; see the notes after them.", "work_of_adhesion_J_per_m2": 2.19, "work_to_part_J_per_m2": 2.19, "work_to_part_before_sides_relax_J_per_m2": 2.71, "work_to_part_by_PET_MAD_J_per_m2": 1.68, "given_back_as_sides_relax_J_per_m2": {"film": 0.22, "ceramic": 0.31}, "contact_angle_degrees": 104, "metal_surface_energy_J_per_m2": 2.91, "ceramic_surface_energy_mean_of_both_faces_J_per_m2": 1.51, "first_layer_above_highest_ceramic_atom_angstrom": 1.62, "first_layer_to_nearest_ceramic_atom": {"Ni–Sr": {"least_angstrom": 3.92, "mean_angstrom": 4.25, "film_atoms": 9, "film_atoms_near_the_least": 5, "near_means_within_angstrom": 0.35}, "Ni–O": {"least_angstrom": 1.9, "mean_angstrom": 2.07, "film_atoms": 9, "film_atoms_near_the_least": 8, "near_means_within_angstrom": 0.35}, "Ni–V": {"least_angstrom": 2.35, "mean_angstrom": 2.56, "film_atoms": 9, "film_atoms_near_the_least": 7, "near_means_within_angstrom": 0.35}}, "in_the_top_angstrom_of_a_cell_of_the_bare_face": "2 O and 1 V", "area_angstrom2": 58.3, "film_principal_strains": [0.0384, 0.0384], "angle_as_laid_between_film_shortest_in_plane_bond_and_face_shortest_repeat_degrees": 0.0, "k_mesh": [3, 3, 1], "crystals": ["SrVO₃ is indexed in Pm-3m, with a = 3.818 Å, as DFT relaxed it. It started from the Crystallography Open Database's entry 1512117, which PET-MAD relaxed first."], "structure_relaxed_by_PET_MAD": {"cell_angstrom": [[7.636, 0.0, 0.0], [0.0, 7.636, 0.0], [0.0, 0.0, 27.548]], "elements": ["Sr", "Sr", "Sr", "Sr", "O", "O", "O", "O", "V", "V", "V", "V", "O", "O", "O", "O", "O", "O", "O", "O", "Sr", "Sr", "Sr", "Sr", "O", "O", "O", "O", "V", "V", "V", "V", "O", "O", "O", "O", "O", "O", "O", "O", "Sr", "Sr", "Sr", "Sr", "O", "O", "O", "O", "V", "V", "V", "V", "O", "O", "O", "O", "O", "O", "O", "O", "Ni", "Ni", "Ni", "Ni", "Ni", "Ni", "Ni", "Ni", "Ni", "Ni", "Ni", "Ni", "Ni", "Ni", "Ni", "Ni", "Ni", "Ni", "Ni", "Ni", "Ni", "Ni", "Ni", "Ni", "Ni", "Ni", "Ni", "Ni", "Ni", "Ni", "Ni", "Ni", "Ni", "Ni", "Ni", "Ni"], "positions_angstrom": [[0.0, 0.0, 5.658], [0.0, 3.818, 5.658], [3.818, 0.0, 5.658], [3.818, 3.818, 5.658], [1.909, 1.909, 5.5], [1.909, 5.727, 5.5], [5.727, 1.909, 5.5], [5.727, 5.727, 5.5], [1.909, 1.909, 7.398], [1.909, 5.727, 7.398], [5.727, 1.909, 7.398], [5.727, 5.727, 7.398], [0.0, 1.909, 7.411], [0.0, 5.727, 7.411], [3.818, 1.909, 7.411], [3.818, 5.727, 7.411], [1.909, 0.0, 7.411], [1.909, 3.818, 7.411], [5.727, 0.0, 7.411], [5.727, 3.818, 7.411], [0.0, 0.0, 9.326], [0.0, 3.818, 9.326], [3.818, 0.0, 9.326], [3.818, 3.818, 9.326], [1.909, 1.909, 9.326], [1.909, 5.727, 9.326], [5.727, 1.909, 9.326], [5.727, 5.727, 9.326], [1.909, 1.903, 11.237], [1.909, 5.722, 11.232], [5.726, 1.929, 11.238], [5.726, 5.71, 11.244], [0.001, 1.907, 11.255], [-0.001, 5.725, 11.253], [3.818, 1.913, 11.252], [3.82, 5.719, 11.251], [1.914, -0.002, 11.234], [1.908, 3.813, 11.264], [5.725, 0.002, 11.314], [5.731, 3.82, 11.185], [0.033, -0.018, 13.154], [0.024, 3.795, 13.184], [3.792, -0.016, 13.157], [3.795, 3.796, 13.186], [1.91, 1.875, 13.213], [1.912, 5.742, 13.178], [5.723, 2.091, 13.177], [5.724, 5.577, 13.202], [1.91, 1.876, 15.141], [1.908, 5.72, 15.073], [5.729, 1.756, 15.042], [5.726, 5.682, 15.089], [-0.022, 1.898, 15.159], [-0.008, 5.787, 15.157], [3.843, 1.862, 15.162], [3.83, 5.829, 15.158], [1.892, -0.016, 15.2], [1.926, 3.823, 15.126], [5.745, 0.016, 14.821], [5.708, 3.859, 15.462], [4.496, 4.102, 17.043], [4.347, 1.608, 16.999], [4.402, 6.632, 16.92], [1.918, 4.107, 16.987], [1.911, 1.648, 17.38], [1.907, 6.897, 17.056], [6.957, 4.108, 17.04], [7.113, 1.613, 16.996], [7.044, 6.633, 16.92], [5.725, 5.449, 18.677], [5.728, 2.83, 18.685], [5.727, 0.308, 18.578], [3.166, 5.433, 18.648], [3.224, 2.95, 18.738], [3.258, 0.303, 18.734], [0.649, 5.433, 18.644], [0.594, 2.952, 18.736], [0.559, 0.306, 18.734], [4.454, 4.162, 20.315], [4.454, 1.617, 20.315], [4.454, 6.707, 20.315], [1.909, 4.162, 20.315], [1.909, 1.617, 20.315], [1.909, 6.707, 20.315], [6.999, 4.162, 20.315], [6.999, 1.617, 20.315], [6.999, 6.707, 20.315], [5.726, 5.435, 22.048], [5.726, 2.889, 22.048], [5.726, 0.344, 22.048], [3.181, 5.435, 22.048], [3.181, 2.889, 22.048], [3.181, 0.344, 22.048], [0.636, 5.435, 22.048], [0.636, 2.889, 22.048], [0.636, 0.344, 22.048]]}, "structure_relaxed_by_DFT": {"cell_angstrom": [[7.636, 0.0, 0.0], [0.0, 7.636, 0.0], [0.0, 0.0, 27.548]], "elements": ["Sr", "Sr", "Sr", "Sr", "O", "O", "O", "O", "V", "V", "V", "V", "O", "O", "O", "O", "O", "O", "O", "O", "Sr", "Sr", "Sr", "Sr", "O", "O", "O", "O", "V", "V", "V", "V", "O", "O", "O", "O", "O", "O", "O", "O", "Sr", "Sr", "Sr", "Sr", "O", "O", "O", "O", "V", "V", "V", "V", "O", "O", "O", "O", "O", "O", "O", "O", "Ni", "Ni", "Ni", "Ni", "Ni", "Ni", "Ni", "Ni", "Ni", "Ni", "Ni", "Ni", "Ni", "Ni", "Ni", "Ni", "Ni", "Ni", "Ni", "Ni", "Ni", "Ni", "Ni", "Ni", "Ni", "Ni", "Ni", "Ni", "Ni", "Ni", "Ni", "Ni", "Ni", "Ni", "Ni", "Ni"], "positions_angstrom": [[0.0, 0.0, 5.658], [0.0, 3.818, 5.658], [3.818, 0.0, 5.658], [3.818, 3.818, 5.658], [1.909, 1.909, 5.5], [1.909, 5.727, 5.5], [5.727, 1.909, 5.5], [5.727, 5.727, 5.5], [1.909, 1.909, 7.398], [1.909, 5.727, 7.398], [5.727, 1.909, 7.398], [5.727, 5.727, 7.398], [0.0, 1.909, 7.411], [0.0, 5.727, 7.411], [3.818, 1.909, 7.411], [3.818, 5.727, 7.411], [1.909, 0.0, 7.411], [1.909, 3.818, 7.411], [5.727, 0.0, 7.411], [5.727, 3.818, 7.411], [0.0, 0.0, 9.326], [0.0, 3.818, 9.326], [3.818, 0.0, 9.326], [3.818, 3.818, 9.326], [1.909, 1.909, 9.326], [1.909, 5.727, 9.326], [5.727, 1.909, 9.326], [5.727, 5.727, 9.326], [1.909, 1.905, 11.26], [1.909, 5.723, 11.25], [5.727, 1.928, 11.249], [5.727, 5.711, 11.257], [0.026, 1.911, 11.285], [-0.025, 5.727, 11.278], [3.791, 1.911, 11.285], [3.843, 5.727, 11.279], [1.909, -0.028, 11.267], [1.909, 3.842, 11.293], [5.727, 0.033, 11.354], [5.726, 3.799, 11.202], [0.042, -0.015, 13.173], [0.027, 3.806, 13.195], [3.776, -0.015, 13.175], [3.79, 3.806, 13.197], [1.908, 1.878, 13.274], [1.908, 5.741, 13.236], [5.727, 2.113, 13.232], [5.726, 5.563, 13.24], [1.908, 1.881, 15.196], [1.906, 5.711, 15.138], [5.726, 1.78, 15.047], [5.725, 5.733, 15.097], [-0.038, 1.887, 15.223], [-0.042, 5.792, 15.27], [3.855, 1.88, 15.221], [3.859, 5.802, 15.268], [1.904, -0.039, 15.271], [1.911, 3.834, 15.214], [5.73, 0.022, 14.876], [5.722, 3.834, 15.501], [4.472, 4.127, 17.047], [4.283, 1.633, 17.084], [4.376, 6.693, 17.019], [1.91, 4.076, 17.1], [1.908, 1.695, 17.54], [1.908, 7.005, 17.141], [6.979, 4.13, 17.045], [7.169, 1.635, 17.084], [7.072, 6.694, 17.02], [5.726, 5.475, 18.715], [5.727, 2.878, 18.737], [5.726, 0.348, 18.66], [3.176, 5.475, 18.714], [3.246, 3.008, 18.836], [3.272, 0.332, 18.835], [0.64, 5.475, 18.713], [0.571, 3.009, 18.835], [0.544, 0.332, 18.835], [4.454, 4.203, 20.437], [4.454, 1.658, 20.437], [4.454, 6.748, 20.437], [1.908, 4.203, 20.437], [1.908, 1.658, 20.437], [1.908, 6.748, 20.437], [6.999, 4.203, 20.437], [6.999, 1.658, 20.437], [6.999, 6.748, 20.437], [5.726, 5.476, 22.17], [5.726, 2.93, 22.17], [5.726, 0.385, 22.17], [3.181, 5.476, 22.17], [3.181, 2.93, 22.17], [3.181, 0.385, 22.17], [0.636, 5.476, 22.17], [0.636, 2.93, 22.17], [0.636, 0.385, 22.17]]}, "notes_on_the_results": {"warnings": ["Some of the ceramic's atoms have moments in the joined cell, so its bare slab was relaxed with spin too, from those moments. That lowered it by 0.29 J/m², with moments that ended at up to 0.82 μB. The work to part allows for this, though only roughly, since the two cells' moments needn't be arranged alike. The ceramic's surface energy doesn't.", "The ceramic's top, from which the height is taken, is at its highest O, and 0.29 Å above the bare face's. Of the atoms in its outer 1 Å, 4 of 8 O have risen by 0.10 to 0.34 Å, 2 of 4 V have risen by 0.12 Å and 1 of 8 O has sunk by 0.33 Å. The rest have kept their heights within 0.1 Å.", "By PET-MAD's energies of known phases, these two would react, by 0.03 eV an atom. This is their contact before any new phase has grown."]}, "run_times": ["search of a film's placings with PET-MAD (96 atoms): 66 s on 16 vCPUs (Intel Xeon).", "r²SCAN+rVV10 relaxation of a slab, 6 runs (36 to 96 atoms): 69 to 1,877 s each on 16 vCPUs (Intel Xeon)."]}